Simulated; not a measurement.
{"formula": "Ag4AuF5", "space_group": "Immm", "property": "phonon spectrum", "method": {"name": "harmonic phonons by finite displacements in r²SCAN", "program": "Our DFT code for the forces and phonopy 4.13 for the interpolation, with our own scripts for the force constants and sums", "known_error": "In our tests of r²SCAN, 11 of 136 crystals with a measured structure had an imaginary mode, and in 7 crystals whose lowest mode was at 20i to 73i cm⁻¹, VASP's lay within 9 cm⁻¹ of it."}, "notes": ["The force constants are from frozen waves at 6 distinct wavevectors, on a superlattice that is at least 6 Å across. The softest waves were calculated again with more k-points.", "Its magnetic state has less symmetry than its space group, as has any distortion that comes with it, which can split modes, and where it makes two kinds of one named point, the softer is listed.", "The electrons are smeared by 0.15 eV, which weakens any anomaly that comes from the Fermi surface.", "The zone's boundary is listed only where a wave doubles the cell.", "The k-points can move a metal's low modes far: in our tests a denser mesh raised one by half in one metal, and made a large imaginary one real in another.", "The spectrum is that of this magnetic state, and weak moments that the real metal lacks could hide an instability.", "A negative frequency is an imaginary one.", "Wavevectors q are in the reciprocal axes of the conventional cell.", "The values leave out spin–orbit coupling.", "The remaining notes are on the crystal's structure and ground state.", "Without a U, r²SCAN can turn an insulating oxide or halide with moments into a metal.", "r²SCAN can give a metal moments that are too large, or that the real one lacks, and can choose the wrong order."], "caution": "Some of these results are doubtful; see the notes after them.", "structure": {"cell": {"a": 3.292, "b": 7.385, "c": 12.842}, "sites": [["Ag", "4g", 0, 0.2199, 0], ["Ag", "4i", 0, 0, 0.2773], ["Au", "2c", 0.5, 0.5, 0], ["F", "2b", 0, 0.5, 0.5], ["F", "8l", 0, 0.2486, 0.162]], "relaxed_in": "r²SCAN", "starting_structure": "a calculated one from the Alexandria database"}, "values": {"has_imaginary_modes": true, "most_imaginary_frequency_cm-1": -14, "most_imaginary_at": "q = (1/2, 1/2, 0)", "highest_frequency_cm-1": 461, "optical_frequencies_at_gamma_cm-1": [21, 23, 41, 55, 55, 76, 79, 96, 101, 105, 118, 129, 134, 138, 141, 144, 162, 165, 181, 194, 202, 264, 274, 328, 382, 398, 442], "frequencies_at_zone_boundary_cm-1": {"q = (1/2, 1/2, 0)": [-14, 24, 35, 38, 44, 70, 75, 80, 81, 84, 96, 98, 111, 123, 132, 141, 144, 153, 160, 160, 167, 173, 190, 196, 296, 308, 311, 328, 417, 417], "q = (1/2, 0, 1/2)": [-13, 38, 38, 42, 49, 55, 58, 61, 68, 86, 99, 103, 125, 131, 132, 147, 155, 160, 161, 161, 169, 174, 175, 188, 298, 303, 304, 336, 414, 421], "q = (0, 0, 1)": [10, 20, 23, 28, 29, 39, 51, 65, 66, 89, 90, 97, 101, 105, 131, 132, 134, 138, 155, 163, 181, 183, 185, 206, 274, 281, 314, 358, 392, 461], "q = (0, 1/2, 1/2)": [19, 20, 31, 38, 44, 62, 65, 68, 75, 76, 86, 92, 96, 104, 127, 135, 135, 138, 140, 153, 160, 184, 204, 213, 267, 298, 314, 322, 432, 435]}, "dispersion_cm-1": {"(ζ, 0, 0)": {"ζ = 0": [0, 0, 0, 21, 23, 41, 55, 55, 76, 79, 96, 101, 105, 118, 129, 134, 138, 141, 144, 162, 165, 181, 194, 202, 264, 274, 328, 382, 398, 442], "ζ = 1/2*": [7, 34, 36, 39, 49, 51, 58, 62, 68, 87, 96, 107, 122, 130, 145, 148, 157, 160, 161, 162, 166, 170, 173, 186, 298, 303, 305, 336, 413, 420], "ζ = 5/6*": [-11, 24, 33, 43, 43, 53, 56, 60, 74, 89, 95, 104, 104, 117, 122, 124, 130, 138, 160, 163, 178, 187, 190, 201, 277, 294, 307, 349, 395, 454], "ζ = 1": [10, 20, 23, 28, 29, 39, 51, 65, 66, 89, 90, 97, 101, 105, 131, 132, 134, 138, 155, 163, 181, 183, 185, 206, 274, 281, 314, 358, 392, 461]}, "(0, ζ, 0)": {"ζ = 0": [0, 0, 0, 21, 23, 41, 55, 55, 76, 79, 96, 101, 105, 118, 129, 134, 138, 141, 144, 162, 165, 181, 194, 202, 264, 274, 328, 382, 398, 442], "ζ = 1/2*": [17, 20, 23, 40, 45, 59, 67, 70, 72, 75, 85, 93, 107, 113, 118, 129, 131, 144, 145, 148, 160, 188, 196, 213, 267, 273, 318, 367, 393, 451], "ζ = 1": [10, 20, 23, 28, 29, 39, 51, 65, 66, 89, 90, 97, 101, 105, 131, 132, 134, 138, 155, 163, 181, 183, 185, 206, 274, 281, 314, 358, 392, 461]}, "(0, 0, ζ)": {"ζ = 0": [0, 0, 0, 21, 23, 41, 55, 55, 76, 79, 96, 101, 105, 118, 129, 134, 138, 141, 144, 162, 165, 181, 194, 202, 264, 274, 328, 382, 398, 442], "ζ = 1/2*": [7, 10, 23, 24, 43, 44, 48, 62, 67, 70, 84, 102, 105, 115, 131, 132, 134, 141, 148, 164, 177, 183, 187, 209, 274, 290, 318, 332, 426, 443], "ζ = 1": [10, 20, 23, 28, 29, 39, 51, 65, 66, 89, 90, 97, 101, 105, 131, 132, 134, 138, 155, 163, 181, 183, 185, 206, 274, 281, 314, 358, 392, 461]}}, "density_of_states": {"bin_width_cm-1": 25, "percent_of_modes": [4, 12, 11, 10, 8, 13, 12, 8, 1, 0, 1, 5, 5, 2, 1, 0, 4, 2, 0], "percent_imaginary": 1.6}, "mean_frequency_cm-1": null, "zero_point_energy_meV_per_atom": null, "vibrational_entropy_J_per_K_mol_atoms": null, "isochoric_heat_capacity_J_per_K_mol_atoms": null}, "ground_state": {"method": "r²SCAN", "program": "our DFT code", "energy_above_hull_meV_per_atom": 119, "magnetic_order": "antiferromagnetic"}, "notes_on_the_results": {"notes": ["There are imaginary modes at 3 of the 6 wavevectors that were calculated. The lowest calculated mode is 14i cm⁻¹ at q = (1/2, 1/2, 0). It has 48% of its kinetic energy on Ag, 41% on Au and 11% on F. Au moves furthest. So in r²SCAN the crystal would distort at 0 K, but that functional can invent such a mode in a magnetic metal. In our test it gave a stable ferromagnet (hcp Co) a mode of about 250i cm⁻¹ in two codes, where PBEsol has a real one at 266 cm⁻¹. The interpolation between the waves goes down to 32i cm⁻¹, which may be its own error.", "The sums over the modes don't count as values, since they need every mode to be real. With every imaginary mode, which is 1.6% of all, taken as a real one of the same size, the sums over the zone give a mean frequency of 153 cm⁻¹, a zero-point energy of 28.5 meV per atom, and at 298 K an entropy of 40.9 and a heat capacity of 23.4 J/(K·mol of atoms). The lowest gap in the spectrum runs from 213 to 264 cm⁻¹.", "It's calculated as a metal, without LO–TO splitting, so if the real crystal has a gap, the top of each band of modes may be too low.", "The forces are those of its calculated antiferromagnetic order at 0 K.", "The dispersion's lines are in the reciprocal axes of the conventional cell, and run from Γ up to the wave that doubles the primitive cell. A point with * is interpolated, which is least sure for the lowest branches, and can make a real mode imaginary. On a superlattice under 10 Å across, a low mode with * can be off by half or more, as one was in our test of HfVGe. The moments make some equivalent directions unlike. Each line is only one of those, and its indices don't say which. Here the interpolation may well make the lowest modes too soft."]}, "run_times": {"this_property": ["Our DFT code, r²SCAN single point, 95 runs (spin-polarised): from 46 s (20 atoms, 240 k-points) to 8.1 min (20 atoms, 480 k-points) on 16 vCPUs, summing to 6.7 h.", "Our DFT code, r²SCAN single point, 53 runs (40 atoms, 240 k-points, spin-polarised): 3.4 to 8.3 min each on 32 vCPUs (Intel Xeon), summing to 4.8 h.", "phonopy, phonon spectrum and thermal properties from given force constants (10 atoms): 2 s on 4 vCPUs (AMD EPYC).", "phonopy, phonon density of states from given force constants (10 atoms): 2 s on 4 vCPUs (AMD EPYC).", "phonopy, phonon dispersion from given force constants (10 atoms): 2 s on 4 vCPUs (AMD EPYC).", "Together these used 259 vCPU-hours."]}}